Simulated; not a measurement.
{"formula": "SrMg2Ag9", "space_group": "R-3m", "property": "relaxed structure and formation energy", "method": {"name": "r²SCAN", "program": "dft", "known_error": "On alloys and other crystals with few anions or none in our tests, it missed measured formation enthalpies by 0.05 eV per atom and volumes by 1.5% on average. Its competing phases and elements may have used any of our builds. Put on one zero, their energies agreed within 0.13 meV per atom in nine of ten, but about one magnetic run in fifty ended in another state."}, "notes": ["A learned potential took the relaxation's first steps, and DFT finished it. No distortion of lower symmetry was looked for, except any that an order of spins or orbitals brings, so the crystal may be unstable against one.", "The hull is built from a list of measured and predicted phases of these elements, in the same method. Most of those were relaxed by a learned potential and then loosely by DFT, which in a few left the potential's cell as it was.", "In our tests the cohesive energies of 22 transition metals missed by 0.4 eV per atom on average, and a compound carries its elements' errors in proportion.", "The states at the Fermi level are averaged over about 0.1 eV.", "A label such as Ag1 counts that element's sites, in the structure's order.", "The formation energy is relative to fcc Sr (ferromagnetic in r²SCAN, unlike the real metal; the moments lower that metal by about 8 meV per Sr atom), hcp Mg and fcc Ag.", "Our list of phases has no other structure of this formula, so none was compared."], "structure": {"cell": {"a": 5.594, "c": 27.064}, "sites": [["Sr", "3a", 0, 0, 0], ["Mg", "6c", 0, 0, 0.148], ["Ag", "3b", 0, 0, 0.5], ["Ag", "6c", 0, 0, 0.3337], ["Ag", "18h", 0.1642, 0.8358, 0.247]], "relaxed_in": "r²SCAN", "before_relaxation": {"source": "a calculated one from the Alexandria database", "space_group": "R-3m", "cell": {"a": 5.68, "c": 27.169}, "sites": [["Sr", "3a", 0, 0, 0], ["Mg", "6c", 0, 0, 0.1482], ["Ag", "3b", 0, 0, 0.5], ["Ag", "6c", 0, 0, 0.3338], ["Ag", "18h", 0.1637, 0.8363, 0.2464]]}}, "values": {"formation_energy_eV_per_atom": -0.117, "energy_above_hull_meV_per_atom": 52, "cohesive_energy_eV_per_atom": 2.7, "band_gap_eV": 0.0, "states_at_fermi_level_per_eV_per_atom": 0.25, "unenhanced_sommerfeld_coefficient_mJ_per_K2_per_mol_of_atoms": 0.59, "density_g_per_cm3": 7.52, "volume_Å3_per_atom": 20.37, "magnetic_order": "none", "dimensions_of_bonding": 3, "is_polar": false, "nearest_neighbours_Å": {"Ag–Ag": 2.72, "Mg–Ag": 3.12, "Sr–Ag": 3.23}, "neighbours": {"Sr": "18 Ag (6 at 3.23 and 12 at 3.65 Å) and 2 Mg at 4.00 Å", "Mg": "12 Ag (3 at 3.12, 6 at 3.26 and 3 at 3.27 Å), 3 Mg at 3.38 Å and 1 Sr at 4.00 Å", "Ag1": "6 Ag at 2.72 Å and 6 Mg at 3.27 Å [icosahedron]", "Ag2": "9 Ag (3 at 2.84, 3 at 2.85 and 3 at 3.23 Å) and 3 Sr at 3.23 Å", "Ag3": "7 Ag at 2.72 to 2.85 Å, 3 Mg (1 at 3.12 and 2 at 3.26 Å) and 2 Sr at 3.65 Å [icosahedron]"}, "lowest_mixture_of_other_formulas": [{"formula": "SrAg5", "space_group": "P6/mmm", "share_of_atoms": 0.5, "formation_energy_eV_per_atom": -0.181, "structure_is_from": "the Materials Project"}, {"formula": "MgAg3", "space_group": "Cmcm", "share_of_atoms": 0.333, "formation_energy_eV_per_atom": -0.13, "structure_is_by_analogy": true}, {"formula": "MgAg", "space_group": "Pm-3m", "share_of_atoms": 0.167, "formation_energy_eV_per_atom": -0.211, "structure_is_from": "the Materials Project"}], "energy_above_that_mixture_meV_per_atom": 52}, "notes_on_the_results": {"notes": ["No lower state came from starting with parallel spins."]}, "run_times": {"relaxation_and_ground_state": ["The learned potential PET-MAD, first guess at the structure, which DFT may not use (12 atoms): 10 s on 4 vCPUs (Intel Xeon).", "r²SCAN single point, 5 runs (12 atoms): from 12 s (196 k-points, light settings) to 46 s (196 k-points, spin-polarised, light settings) on 4 vCPUs (Intel Xeon), summing to 2.1 min.", "r²SCAN relaxation, 2 runs (12 atoms): 8 s (196 k-points, 5 steps) and 13 s (392 k-points, 4 steps) on 16 vCPUs.", "r²SCAN single point with band energies (12 atoms, 196 k-points, bands at 98 k-points): 21 s on 16 vCPUs (Intel Xeon).", "Together these used 20 vCPU-minutes."]}}